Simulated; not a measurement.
{"formula": "SiBr4", "space_group": "P2_1/c", "property": "electric field gradients and quadrupole couplings", "method": {"name": "r²SCAN+rVV10", "program": "dft", "known_error": "In our tests on 74 crystals, 83 quadrupole couplings of various elements lay typically 10% from the measured ones, and within 25% four times in five, though small ones can be far off."}, "notes": ["The gradients are for atoms at rest. Vzz is the tensor's principal value of largest size. A coupling is the size of eQVzz/h, for the isotope's tabulated quadrupole moment Q (Stone, IAEA, INDC(NDS)-0833, 2021). A site's number counts its element's sites in the structure's order.", "The remaining notes are on the crystal's structure and ground state.", "In a crystal of molecules, the gap in r²SCAN+rVV10 was typically 35 to 45% narrower than by G₀W₀ in our tests."], "values": {"sites": {"Si": {"Vzz_1e21_V_per_m2": -0.06, "asymmetry": 0.71}, "Br1": {"Vzz_1e21_V_per_m2": 48.7, "asymmetry": 0.02, "Vzz_axis": "towards a neighbouring Si", "isotope": "79Br", "quadrupole_coupling_size_MHz": 364, "highest_NQR_line_MHz": 182}, "Br2": {"Vzz_1e21_V_per_m2": 49.0, "asymmetry": 0.01, "Vzz_axis": "towards a neighbouring Si", "isotope": "79Br", "quadrupole_coupling_size_MHz": 366, "highest_NQR_line_MHz": 183}, "Br3": {"Vzz_1e21_V_per_m2": 49.2, "asymmetry": 0.03, "Vzz_axis": "towards a neighbouring Si", "isotope": "79Br", "quadrupole_coupling_size_MHz": 367, "highest_NQR_line_MHz": 184}, "Br4": {"Vzz_1e21_V_per_m2": 49.3, "asymmetry": 0.03, "Vzz_axis": "towards a neighbouring Si", "isotope": "79Br", "quadrupole_coupling_size_MHz": 368, "highest_NQR_line_MHz": 184}}}, "structure": {"cell": {"a": 9.997, "b": 6.639, "c": 10.096, "beta": 102.11}, "sites": [["Si", "4e", 0.2515, 0.0746, 0.1382], ["Br", "4e", 0.0788, 0.5801, 0.6973], ["Br", "4e", 0.1929, 0.1126, 0.5828], ["Br", "4e", 0.3044, 0.5813, 0.4645], ["Br", "4e", 0.4287, 0.0711, 0.3087]], "relaxed_in": "r²SCAN+rVV10", "starting_structure": "a measured one from the Crystallography Open Database"}, "ground_state": {"method": "r²SCAN+rVV10", "program": "dft", "energy_above_hull_meV_per_atom": 0, "magnetic_order": "none"}, "notes_on_the_results": {"notes": ["By Löwdin's projections, Br2's p orbital along the axis of Vzz holds 1.45 electrons, and the two across it 1.91 each on average; Br3's p orbital along the axis of Vzz holds 1.45 electrons, and the two across it 1.90 each on average; Br4's p orbital along the axis of Vzz holds 1.45 electrons, and the two across it 1.91 each on average. These counts move charge from anions to cations, so they compare only between sites with like neighbours, and to about 0.03 electron. In our tests such counts followed large changes of a gradient, but not always those of about 10%."]}, "run_times": {"this_property": ["r²SCAN+rVV10 single point with electric field gradients (20 atoms, 54 k-points): 10 s on 16 vCPUs (AMD EPYC).", "r²SCAN+rVV10 single point (20 atoms, 54 k-points): 18 s on 16 vCPUs (AMD EPYC).", "Together these used 7.5 vCPU-minutes."]}}